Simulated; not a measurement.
{"formula": "C12H13F3N2O5", "space_group": "P1", "property": "Bader charges", "method": {"name": "r²SCAN+rVV10, with Bader's analysis of the density", "program": "our DFT code", "known_error": "In our tests on over 100 crystals, our DFT code's and VASP's mean charges of an element differed by 0.01 e in the median, and by about 0.3 e at most, in perchlorates, where our DFT code's match a calculation with all the electrons."}, "notes": ["Sites are numbered by element in the order of the structure's list, and are given only where an element's atoms differ by 0.05 e or more.", "A Bader charge is not an oxidation state: in a salt it's usually smaller, and in an alloy it also counts how the atoms share the space.", "Our own script averages the atoms' charges, and gives any maximum of the density on a bond between two like atoms of a non-metal or metalloid to those atoms.", "The remaining notes are on the crystal's structure and ground state.", "In a crystal of molecules, the gap in r²SCAN+rVV10 was typically 35 to 45% narrower than by G₀W₀ in our tests."], "structure": {"cell": {"a": 4.838, "b": 6.191, "c": 11.239, "alpha": 76.39, "beta": 81.12, "gamma": 75.93}, "sites": [["C", "1a", 0, 0, 0], ["C", "1a", 0.0069, 0.0767, 0.8733], ["C", "1a", 0.0269, 0.9872, 0.581], ["C", "1a", 0.1116, 0.0725, 0.0862], ["C", "1a", 0.1254, 0.2503, 0.7955], ["C", "1a", 0.2642, 0.2442, 0.0632], ["C", "1a", 0.2846, 0.3955, 0.8313], ["C", "1a", 0.3361, 0.3842, 0.9531], ["C", "1a", 0.4973, 0.4603, 0.3674], ["C", "1a", 0.6567, 0.6075, 0.2604], ["C", "1a", 0.8017, 0.8436, 0.607], ["C", "1a", 0.9087, 0.221, 0.6162], ["H", "1a", -0.0316, 0.0925, 0.3974], ["H", "1a", 0.0782, -0.0154, 0.181], ["H", "1a", 0.2031, 0.8906, 0.6345], ["H", "1a", 0.2166, 0.8471, 0.4306], ["H", "1a", 0.2016, 0.4209, 0.6213], ["H", "1a", 0.302, 0.0989, 0.427], ["H", "1a", 0.3402, 0.2732, 0.1429], ["H", "1a", 0.4561, 0.5081, 0.9588], ["H", "1a", 0.572, 0.6877, 0.7399], ["H", "1a", 0.7103, 0.2165, 0.6765], ["H", "1a", 0.8555, 0.3506, 0.534], ["H", "1a", 0.89, 0.8612, 0.0356], ["H", "1a", 0.9037, 0.9852, 0.8284], ["O", "1a", 0.3063, 0.5608, 0.4344], ["O", "1a", 0.3776, 0.5379, 0.7424], ["O", "1a", 0.5797, 0.2506, 0.3717], ["O", "1a", 0.7113, 0.7978, 0.725], ["O", "1a", 0.72, 0.7806, 0.5267], ["N", "1a", 0.1017, 0.2987, 0.6739], ["N", "1a", 0.1369, 1.0101, 0.4491], ["F", "1a", 0.5847, 0.594, 0.1512], ["F", "1a", 0.5964, 0.8282, 0.2655], ["F", "1a", 0.9426, 0.5337, 0.2582]], "relaxed_in": "r²SCAN+rVV10", "starting_structure": "a measured one from the Crystallography Open Database"}, "values": {"mean_charges_e": {"C": 0.61, "H": 0.26, "O": -1.24, "N": -1.23, "F": -0.68}, "charges_of_unlike_sites_e": {"C1": -0.01, "C2": -0.02, "C3": 0.3, "C4": 0.01, "C5": 0.51, "C6": -0.01, "C7": 0.83, "C8": -0.03, "C9": 1.86, "C10": 1.84, "C11": 1.72, "C12": 0.39, "H1": 0.49, "H2": 0.05, "H3": 0.12, "H4": 0.54, "H5": 0.5, "H6": 0.52, "H7": 0.08, "H8": 0.07, "H9": 0.66, "H10": 0.07, "H11": 0.09, "H12": 0.06, "H13": 0.09, "N1": -1.29, "N2": -1.17}, "mean_basin_volumes_Å3": {"C": 8.5, "H": 4.5, "O": 16.0, "N": 12.6, "F": 14.9}}, "ground_state": {"method": "r²SCAN+rVV10", "program": "our DFT code", "energy_above_hull_meV_per_atom": 242, "magnetic_order": "none"}, "notes_on_the_results": {"notes": ["The remaining notes are on the crystal's structure and ground state.", "Its volume ends 8% smaller than in the measured structure from which it began. The calculation leaves out thermal and zero-point expansion."]}, "run_times": {"this_property": ["Our DFT code, r²SCAN+rVV10 single point with Bader charges (35 atoms, 144 k-points): 28 s on 16 vCPUs (AMD EPYC)."]}}